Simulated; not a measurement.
{"formula": "Ba2Au2Sb", "space_group": "C2/m", "property": "plasma frequency and Fermi velocity", "method": {"name": "r²SCAN+rVV10", "program": "The DFT code and BoltzTraP2 26.3.1", "known_error": "In our tests on 28 metals, its plasma frequencies missed the measured ones by 13% in the median and were mostly too high, most of all in the magnets Fe and FeSn, at 1.7 and 2.6 times the measured."}, "notes": ["BoltzTraP2 interpolated the bands from 184 irreducible k-points. The sums over the Fermi surface are at 300 K, without spin–orbit coupling. The plasma frequency is Drude's, unscreened. All electrons are taken to have one mean free path λ, which isn't calculated. Correlations that make electrons heavier are left out."], "structure": {"cell": {"a": 12.198, "b": 4.697, "c": 12.803, "beta": 118.35}, "sites": [["Ba", "4i", 0.0931, 0, 0.3979], ["Ba", "4i", 0.3093, 0, 0.8657], ["Au", "4i", 0.0375, 0, 0.914], ["Au", "4i", 0.3728, 0, 0.3928], ["Sb", "4i", 0.4259, 0, 0.1822]], "relaxed_in": "r²SCAN+rVV10", "starting_structure": "a calculated one from the Alexandria database"}, "values": {"plasma_frequency_eV": 1.82, "rms_fermi_velocity_1e5_m_per_s": 3.24, "resistivity_times_mean_free_path_1e-16_ohm_m2": 52.8, "lowest_plasma_frequency_eV": 1.15, "highest_plasma_frequency_eV": 2.14, "resistivity_times_mean_free_path_along_best_axis_1e-16_ohm_m2": 38.0, "resistivity_times_mean_free_path_along_worst_axis_1e-16_ohm_m2": 103}, "ground_state": {"method": "r²SCAN+rVV10", "program": "dft", "energy_above_hull_meV_per_atom": 108, "magnetic_order": "none"}, "notes_on_the_results": {"notes": ["The plasma frequency is 2.14 eV along b, 2.02 at 2° from [10−1] and 1.15 at 5° from [101], with a root mean square of 1.82. On their own k-mesh, these sums have 0.39 states per eV and atom at the Fermi level.", "The resistivity times λ is 38.0 × 10⁻¹⁶ Ω m² along b, 48.3 at 5° from [10−1] and 103 at 8° from [101], with a harmonic mean of 52.8."]}, "run_times": {"this_property": ["r²SCAN+rVV10 single point with band energies, 3 runs (10 atoms, 144 k-points): from 14 s (bands at 69 k-points) to 19 s (bands at 320 k-points) on 16 vCPUs (AMD EPYC), summing to 48 s.", "BoltzTraP2, band interpolation and Boltzmann transport, 2 runs (10 atoms, 4 bands): 3 s (69 irreducible k-points) and 3 s (184 irreducible k-points) on 4 vCPUs (AMD EPYC).", "Together these used 13 vCPU-minutes."]}}